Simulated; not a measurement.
{"material": "amorphous In₇₅Zn₁₃Ge₁₂ oxide", "nominal_atomic_percent": {"Ge": 4.81, "In": 30.06, "O": 59.92, "Zn": 5.21}, "how_its_cells_were_made": "The learned potential PET-MAD-S 1.6 cooled 6 melts of about 100 atoms (starting temperature 3100 to 3400 K) at 67 to 210 K/ps, with its pressure corrected to DFT's, to 45% of their starting temperature, and then to 300 K in a few ps. VASP, in r²SCAN+rVV10 without spin, then relaxed each glass's atoms and volume at 0 K. Springs kept the hot anions from pairing. So fast a quench leaves more disorder than a real glass has, and the composition may really crystallise or unmix.", "cell": "Number 6 of 6. One cell's values scatter about the glass's.", "atoms_in_the_cell": {"Ge": 5, "In": 30, "O": 60, "Zn": 5}, "structure": {"method": "A learned potential's quench, last relaxed in r²SCAN+rVV10 by our DFT code.", "cubic_cell_side_angstrom": 10.989, "positions_angstrom": {"Ge": [[1.81, 10.92, 6.65], [9.74, 10.49, 3.07], [3.24, 2.88, 10.59], [4.13, 7.66, 2.21], [2.63, 9.72, 0.75]], "In": [[0.12, 1.01, 10.84], [4.37, 7.84, 8.63], [1.57, 8.79, 4.04], [0.52, 6.87, 0.93], [6.03, 9.62, 0.31], [3.21, 6.0, 5.22], [6.63, 4.39, 4.38], [8.62, 4.41, 1.09], [8.93, 6.99, 9.18], [5.54, 5.67, 10.84], [4.55, 0.35, 2.93], [7.38, 1.77, 2.49], [0.77, 3.69, 1.78], [4.28, 0.21, 8.89], [7.83, 4.07, 7.77], [10.63, 3.93, 9.69], [10.67, 6.33, 6.54], [4.63, 4.02, 7.89], [7.09, 9.69, 7.9], [6.87, 6.77, 6.36], [2.12, 5.79, 9.13], [6.74, 2.03, 10.0], [9.75, 0.96, 7.74], [4.66, 9.07, 5.57], [6.63, 1.44, 5.84], [7.43, 7.52, 2.41], [9.69, 3.14, 4.65], [3.87, 2.72, 5.1], [0.55, 9.19, 8.87], [1.29, 3.07, 7.24]], "O": [[8.58, 0.67, 3.85], [6.24, 4.05, 9.29], [7.31, 2.83, 0.75], [8.74, 9.05, 3.44], [10.26, 7.9, 7.8], [6.08, 4.84, 6.56], [1.18, 10.12, 10.9], [4.49, 7.18, 6.49], [2.73, 7.94, 1.07], [9.87, 10.96, 1.39], [3.54, 7.78, 3.89], [10.31, 5.37, 1.86], [4.92, 2.04, 6.94], [7.84, 8.71, 0.68], [0.32, 2.09, 8.95], [4.09, 4.06, 0.55], [0.55, 4.97, 7.99], [1.13, 5.16, 10.82], [2.35, 10.86, 8.32], [4.92, 9.67, 7.67], [7.11, 7.73, 8.47], [2.23, 7.86, 8.87], [5.22, 7.78, 10.52], [2.81, 10.19, 2.44], [1.94, 2.17, 0.54], [8.64, 5.87, 7.19], [4.19, 5.77, 9.03], [0.1, 2.43, 3.28], [8.02, 0.1, 6.68], [6.08, 0.4, 1.58], [6.8, 8.76, 5.92], [1.36, 7.02, 5.36], [10.25, 2.88, 0.49], [5.49, 8.76, 2.3], [4.75, 6.12, 1.86], [7.87, 3.12, 5.8], [8.36, 2.28, 8.68], [7.08, 6.44, 4.2], [3.16, 1.82, 3.4], [7.28, 5.95, 1.01], [2.65, 9.85, 5.53], [6.47, 10.92, 9.55], [5.88, 2.3, 4.02], [0.36, 7.8, 2.74], [10.49, 2.42, 6.42], [4.45, 4.59, 4.2], [2.74, 3.51, 9.0], [10.37, 5.07, 4.97], [9.95, 10.64, 9.51], [0.3, 10.52, 3.92], [2.1, 1.52, 5.94], [2.94, 4.2, 6.41], [4.56, 1.87, 10.02], [4.0, 10.23, 10.81], [1.92, 5.06, 2.88], [8.92, 5.02, 9.86], [0.17, 10.43, 6.97], [8.23, 3.64, 3.12], [5.58, 10.74, 4.69], [10.42, 7.91, 10.48]], "Zn": [[9.41, 9.53, 0.1], [7.6, 9.98, 4.72], [0.26, 6.02, 3.62], [3.7, 4.56, 2.38], [1.39, 1.17, 3.83]]}}, "density": {"method": "The volume that VASP's r²SCAN+rVV10 gave after the learned potential's quench.", "known_error": "It was 4% from the measured density (root mean square) in 45 oxide glasses and dense films.", "g_per_cm3": 6.37}, "thermal_conductivity": {"method": "Calculated by the harmonic theory of Allen and Feldman, in r²SCAN+rVV10 without spin, by our plane-wave PAW DFT code. That relaxed the cell's atoms again at its volume, to 0.003 eV/Å, and found its force constants by perturbation theory, at 500 eV and Γ. They were interpolated to 4×4×4 wavevectors, with the long-ranged forces of the Born charges. A mode's diffusivity sums its couplings to the others by the heat flux, and we gave that sum's delta function a Gaussian's standard deviation of 0.99 meV, which is four spacings of the lower half of the modes. The modes have Bose–Einstein statistics, and the structure is frozen at every temperature. Anharmonicity, the long free paths of sound waves, any electrons' heat and a film's interfaces are left out.", "known_error": "It usually reads low, and it failed its check on films. For about 55 bulk oxide glasses at room temperature, it gave a median 0.8 of the measured value, and 0.65 to 1.1 for eight in ten. About a quarter of those were measured as diffusivities, which we multiplied by our own heat capacities. For 19 oxide and nitride films the median was 0.8 too, but that range was 0.5 to 1.6, and it predicted the changes between one laboratory's films no better than assuming none. In–Zn and In–Ga–Zn oxides read 0.45 to 0.75, and no oxide of Hf or Zr could be checked. Other temperatures are nearly unchecked, and the cold values can be much lower still, as Si₃N₄'s was at 100 K.", "at_300_k_w_per_m_k": 0.728, "along_x_y_and_z_at_300_k_w_per_m_k": [0.708, 0.775, 0.701], "by_temperature_w_per_m_k": {"100 K": 0.43, "150 K": 0.554, "200 K": 0.636, "250 K": 0.691, "300 K": 0.728, "400 K": 0.773, "500 K": 0.797, "600 K": 0.811}}, "dielectric_response": {"method": "Perturbation theory in r²SCAN+rVV10 by our DFT code, on a shifted 2×2×2 mesh, with the ions' part from the harmonic modes at Γ. One soft mode can dominate that part in a cell.", "known_error": "These weren't themselves checked against measurements. In 356 oxide cells both constants were a median 2% above those of a method in VASP, whose static constant erred by about 25% against measured oxides. That one was 1.6 to 1.8 times too high for five of nine films with much La or Zr, and only 0.4 to 0.6 of the four highest measured constants, those of Nb₂O₅, SrTa₂O₆, LaLuO₃ and a bismuth borate.", "electronic_dielectric_constant": 4.27, "static_dielectric_constant": 14.3, "mean_born_charges_e": {"Ge": 3.35, "In": 3.24, "O": -2.07, "Zn": 2.12}}, "notes_on_the_results": {"remarks": ["2 of the 6 melts showed Bragg peaks at first, and ended amorphous only when cooled again, faster."]}, "run_times": ["r²SCAN+rVV10 relaxation, perturbation theory with a field and Allen–Feldman sums in our DFT code (100 atoms): 745 s on 16 vCPUs (AMD EPYC)."]}